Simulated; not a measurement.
{"series": "Ir adatoms on faces of Mo", "what_changes": "the face", "about": "These values are gathered from the members' own records, and the series may have further members that aren't given here. A pair of members is compared in the methods that have both. The methods disagree on it if two put it in opposite orders, each by more than any stated margin, and it's otherwise too close to tell if one is within that margin. Signs are counted likewise. A percentage is null where the mean size is within the margin. Agreement between methods doesn't show that they're right.", "quantities": [{"quantity": "barrier for hopping, in the easiest direction, in eV", "methods_and_checks": ["Plane-wave PAW in the DFT code. Sites and paths were searched on a learned potential that was corrected to each member's first method, and were converged in every semilocal one, while any hybrid's values are single points. A barrier for hopping is the highest saddle on the lowest route that was found from the adatom's lowest site to a copy of it, less that site's energy. On flat faces, mostly of metals, r²SCAN+rVV10's barriers have a median error of 26% against 87 measurements, which misses our mark of 20%."], "members": [{"member": "Mo(100)", "note": "Its own record lists a doubt.", "PBEsol": 1.423, "r²SCAN+rVV10": 1.284, "RPBE": 1.039}, {"member": "Mo(110)", "r²SCAN+rVV10": 0.794, "PBEsol": 0.811, "RPBE": 0.726}, {"member": "Mo(211)", "note": "Its own record lists a doubt.", "r²SCAN+rVV10": 0.631, "PBEsol": 0.592, "RPBE": 0.524}], "agreement": {"margin": 0.02, "all methods": {"on_each_member's_sign": {"agree": 3, "disagree": 0}, "on_each_pair's_order": {"agree": 3, "disagree": 0}}, "r²SCAN+rVV10 against PBEsol": {"on_each_member's_sign": {"agree": 3, "disagree": 0}, "on_each_pair's_order": {"agree": 3, "disagree": 0}, "mean_difference": -0.039, "mean_absolute_difference_as_percent_of_the_mean_size": 6.9, "mean_absolute_difference_in_changes_between_members_as_percent_of_their_mean_size": 21.4}, "RPBE against PBEsol": {"on_each_member's_sign": {"agree": 3, "disagree": 0}, "on_each_pair's_order": {"agree": 3, "disagree": 0}, "mean_difference": -0.179, "mean_absolute_difference_as_percent_of_the_mean_size": 19.0, "mean_absolute_difference_in_changes_between_members_as_percent_of_their_mean_size": 38.0}}}, {"quantity": "barrier for exchange with a surface atom, in eV", "methods_and_checks": ["Plane-wave PAW in the DFT code. Sites and paths were searched on a learned potential that was corrected to each member's first method, and were converged in every semilocal one, while any hybrid's values are single points. In an exchange the adatom takes a surface atom's place, and that atom becomes the adatom. On flat faces, mostly of metals, r²SCAN+rVV10's barriers have a median error of 26% against 87 measurements, which misses our mark of 20%."], "members": [{"member": "Mo(100)", "note": "Its own record lists a doubt.", "PBEsol": 1.03, "r²SCAN+rVV10": 1.099, "RPBE": 1.029}, {"member": "Mo(211)", "note": "Its own record lists a doubt.", "r²SCAN+rVV10": 1.394, "PBEsol": 1.349, "RPBE": 1.254}], "agreement": {"margin": 0.02, "all methods": {"on_each_member's_sign": {"agree": 2, "disagree": 0}, "on_each_pair's_order": {"agree": 1, "disagree": 0}}, "r²SCAN+rVV10 against PBEsol": {"on_each_member's_sign": {"agree": 2, "disagree": 0}, "on_each_pair's_order": {"agree": 1, "disagree": 0}, "mean_difference": 0.057, "mean_absolute_difference_as_percent_of_the_mean_size": 4.8, "mean_absolute_difference_in_changes_between_members_as_percent_of_their_mean_size": 7.5}, "RPBE against PBEsol": {"on_each_member's_sign": {"agree": 2, "disagree": 0}, "on_each_pair's_order": {"agree": 1, "disagree": 0}, "mean_difference": -0.048, "mean_absolute_difference_as_percent_of_the_mean_size": 4.0, "mean_absolute_difference_in_changes_between_members_as_percent_of_their_mean_size": 29.5}}}, {"quantity": "adsorption energy, in eV", "methods_and_checks": ["Plane-wave PAW in the DFT code. Sites and paths were searched on a learned potential that was corrected to each member's first method, and were converged in every semilocal one, while any hybrid's values are single points. An adsorption energy is from the clean slab and the free atom, and is negative where the atom binds. Against 26 measured adsorption energies of metal atoms, nearly all on metals, r²SCAN+rVV10's median error is 26% (0.53 eV; always guessing the measured median gives 15%), and it binds too strongly in 21. That misses our mark of 10%."], "members": [{"member": "Mo(100)", "note": "Its own record lists a doubt.", "PBEsol": -8.651, "r²SCAN+rVV10": -7.807, "RPBE": -6.956}, {"member": "Mo(110)", "r²SCAN+rVV10": -7.435, "PBEsol": -8.156, "RPBE": -6.699}, {"member": "Mo(211)", "note": "Its own record lists a doubt.", "r²SCAN+rVV10": -7.609, "PBEsol": -8.399, "RPBE": -6.79}], "agreement": {"margin": 0.02, "all methods": {"on_each_member's_sign": {"agree": 3, "disagree": 0}, "on_each_pair's_order": {"agree": 3, "disagree": 0}}, "r²SCAN+rVV10 against PBEsol": {"on_each_member's_sign": {"agree": 3, "disagree": 0}, "on_each_pair's_order": {"agree": 3, "disagree": 0}, "mean_difference": 0.785, "mean_absolute_difference_as_percent_of_the_mean_size": 9.3, "mean_absolute_difference_in_changes_between_members_as_percent_of_their_mean_size": 24.8}, "RPBE against PBEsol": {"on_each_member's_sign": {"agree": 3, "disagree": 0}, "on_each_pair's_order": {"agree": 3, "disagree": 0}, "mean_difference": 1.59, "mean_absolute_difference_as_percent_of_the_mean_size": 18.9, "mean_absolute_difference_in_changes_between_members_as_percent_of_their_mean_size": 48.1}}}]}